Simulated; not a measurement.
{"formula": "NiGa2TeO6", "space_group": "C2/c", "property": "band gap", "method": {"name": "HSE06, without phonons or spin–orbit coupling, but for the values that name the coupling", "program": "dft", "known_error": "In our tests on 44 magnetic insulators of 3d metals, HSE06 missed the measured gap, mostly an edge of absorption, by 0.7 eV on average, and was usually too wide."}, "notes": ["Whether the gap is direct is judged in the zone of the magnetic cell, which is twice as large as the crystal's primitive cell and folds its bands.", "Excitations within a partly filled d shell can absorb light far below this gap.", "That is with the moments along c, and is only an estimate, since a magnet's band edges may be other states in the two methods.", "The remaining notes are on the crystal's structure and ground state.", "r²SCAN+U can choose the wrong magnetic order, or give one to a crystal that really has none."], "structure": {"cell": {"a": 10.397, "b": 8.547, "c": 5.471, "beta": 102.75}, "sites": [["Ni", "4e", 0, 0.0897, 0.25], ["Ga", "8f", 0.2136, 0.4002, 0.2669], ["Te", "4e", 0, 0.7159, 0.25], ["O", "8f", 0.0991, 0.1067, 0.638], ["O", "8f", 0.1169, 0.2355, 0.1027], ["O", "8f", 0.1661, 0.4288, 0.5644]], "relaxed_in": "r²SCAN+U (U = 2.4 eV on Ni)", "starting_structure": "a calculated one from the Alexandria database"}, "values": {"band_gap_eV": 3.94, "gap_type": "indirect", "least_direct_gap_eV": 4.04, "band_gap_with_spin_orbit_eV": 3.92, "sizes_of_the_largest_moments_within_atomic_spheres_μB": {"Ni": 1.72}}, "ground_state": {"method": "r²SCAN+U", "program": "dft", "energy_above_hull_meV_per_atom": 57, "band_gap_eV": 3.03, "band_gap_with_spin_orbit_eV": 3.01, "magnetic_order": "antiferromagnetic"}, "notes_on_the_results": {"notes": ["The gap with spin–orbit coupling is HSE06's, less the 0.02 eV that the coupling takes from the gap in r²SCAN+U on this structure."]}, "run_times": {"this_property": ["HSE06 single point with band energies (40 atoms, 12 k-points, bands at 7 k-points, spin-polarised): 92 s on 16 vCPUs (AMD EPYC)."]}}